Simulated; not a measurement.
{"formula": "Ba3U2SnS9", "space_group": "P-3m1", "property": "effective masses", "method": {"name": "r²SCAN+rVV10 without spin–orbit coupling or phonons, as the bare bands' conductivity masses, averaged over each edge's carriers at 300 K", "program": "The DFT code and BoltzTraP2 26.3.1"}, "notes": ["A carrier's mass is the harmonic mean over directions.", "The distance to the next band is the least at one k-point, among the states within 0.1 eV of the edge.", "The moments are held in their order, which a real crystal may have lost at 300 K. Another order, even of nearly the same energy, can halve or double a heavy mass.", "In reality an actinide's 5f bands are much changed by spin–orbit coupling and by correlation, which are left out, so the figures for any edge that is made of them are only a rough guide.", "Coordinates of k are in the reciprocal axes of the conventional cell.", "The remaining notes are on the crystal's structure and ground state.", "A partly filled 5f shell has several states in r²SCAN, and a calculation can end in one that is up to 0.1 eV per atom above the lowest, with another gap and another ranking of the magnetic orders.", "The ground state's moments on uranium are the spins alone, without the orbital moments that spin–orbit coupling brings. The real moments on uranium, and their order, may be quite different, or they may vanish.", "r²SCAN puts the filled 5f levels of uranium too high and the empty ones too low, so the real gap may be much wider than r²SCAN's.", "With spin–orbit coupling a gap in r²SCAN+rVV10 is usually too narrow, so it needn't be nearer the real one than the gap without.", "r²SCAN+rVV10 can choose the wrong magnetic order, or give one to a crystal that really has none."], "caution": "Some of these results are doubtful; see the notes after them.", "structure": {"cell": {"a": 7.304, "c": 8.958}, "sites": [["Ba", "1a", 0, 0, 0], ["Ba", "2d", "1/3", "2/3", 0.3416], ["U", "2d", "1/3", "2/3", 0.8272], ["Sn", "1b", 0, 0, 0.5], ["S", "3e", 0.5, 0, 0], ["S", "6i", 0.1664, 0.8336, 0.6663]], "relaxed_in": "r²SCAN+rVV10", "starting_structure": "a calculated one from the Alexandria database"}, "values": {"electron_mass_mₑ": 9.3, "electron_masses_by_direction_mₑ": {"in the ab plane": 9.5, "along c": 9.1}, "electron_density_of_states_mass_mₑ": 13, "effective_density_of_conduction_states_at_300_K_per_cm3": 1.2e+21, "conduction_bottom_at": "M", "distance_to_the_next_conduction_band_of_its_spin_eV": 0.0, "hole_mass_mₑ": 6.9, "hole_masses_by_direction_mₑ": {"in the ab plane": 6.3, "along c": 8.2}, "hole_density_of_states_mass_mₑ": 9.5, "effective_density_of_valence_states_at_300_K_per_cm3": 7.3e+20, "valence_top_at": "near k = (0, 0.24, 0.41)", "distance_to_the_next_valence_band_of_its_spin_eV": 0.63}, "ground_state": {"method": "r²SCAN+rVV10", "program": "dft", "energy_above_hull_meV_per_atom": 91, "magnetic_order": "antiferromagnetic"}, "notes_on_the_results": {"notes": ["HSE06 puts the conduction bottom at K, so the electrons' masses may differ from these.", "HSE06 puts the valence top at Γ, so the holes' masses may differ from these.", "The remaining notes are on the crystal's structure and ground state.", "Against the structure on which the magnetic orders were first compared, the lowest one's relaxation shifts atoms by up to 0.13 Å."], "on_the_method": {"known_error": "We have no test on magnets or on bands as narrow as its electrons' and holes', whose masses depend strongly on the functional, and whose real carriers often hop as small polarons."}}, "run_times": {"this_property": ["r²SCAN+rVV10 single point with band energies, 6 runs (15 atoms, 5×5×5 k-mesh, spin-polarised): from 22 s (bands at 1 k-point) to 2.7 min (bands at 320 k-points) on 16 vCPUs (Intel Xeon), summing to 8.0 min.", "BoltzTraP2, band interpolation and Boltzmann transport (15 atoms, 12 bands, 215 irreducible k-points): 5 s on 4 vCPUs (Intel Xeon).", "Together these used 2.1 vCPU-hours."]}}